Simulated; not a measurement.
{"formula": "Bi2Sn3Se6", "space_group": "R-3m", "property": "Seebeck coefficient against doping and temperature", "of": {"carriers": "electrons"}, "method": {"name": "Boltzmann equation at a constant relaxation time, on HSE06's bands with spin–orbit coupling, as our own script fitted them to its levels and r²SCAN's", "program": "The DFT code and BoltzTraP2 26.3.1", "known_error": "In our tests on five undoped semimetals at 300 K, it had the wrong sign in two, and missed the measured coefficients by 8 to 79 μV/K, while it gave another, Fe₂VAl, a false gap of about 1 eV. In later tests with the DFT code on ScAs and WSi₂, whose bands overlap by over 1 eV, it had the right signs, and missed their small coefficients by up to 7 μV/K. In our tests on 16 doped crystals with gaps under 1 eV in r²SCAN, it missed 66 measured coefficients by 20 μV/K in the median, and nine in ten by under 70. Our checks add no k-points between the lines that a note describes, so a value can occasionally be off by several times what they show, above all where many bands cross near an edge, as in a supercell."}, "notes": ["Each mass is that of one parabolic band with as many electrons and the same conductivity or Seebeck coefficient. Those are of the electrons alone, and count the undoped crystal's own among them.", "The values without an axis are for grains of all orientations side by side.", "While one sign of carrier conducts, the coefficient depends on how the relaxation time changes with energy, and not on its length. The second set of values has scattering in proportion to the density of states, which in doped crystals missed measurements by more, nearly always falling short, and sometimes had the wrong sign.", "Doping only moves the Fermi level in the static crystal's bands, which is crude at 10²¹ per cm³. Phonon drag and polarons are left out, and whether the crystal can be so doped or so heated isn't calculated.", "The remaining notes are on the crystal's structure and ground state.", "Without spin–orbit coupling, the gap in r²SCAN+rVV10 of a compound of Pb, Bi or Po can be far wider than the real one, as it is in PbTe and Bi₂Te₃.", "With spin–orbit coupling a gap in r²SCAN+rVV10 is usually too narrow, so it needn't be nearer the real one than the gap without."], "caution": "Some of these results are doubtful; see the notes after them.", "values": {"net_doping_per_cm3": [1e+18, 1e+19, 1e+20, 1e+21], "seebeck_coefficient_microvolt_per_K": {"300 K": [68, -116, -77, null], "600 K": [114, 65, -101, null], "900 K": [95, 79, -58, null]}, "seebeck_coefficient_with_scattering_by_density_of_states_microvolt_per_K": {"300 K": [-94, -54, -62, null], "600 K": [-53, -60, -82, null], "900 K": [-64, -68, -85, null]}, "seebeck_coefficient_by_axis_microvolt_per_K": {"a": {"300 K": [22, -137, -87, null], "600 K": [75, 21, -114, null], "900 K": [63, 46, -79, null]}, "c": {"300 K": [154, -56, 67, null], "600 K": [224, 208, 91, null], "900 K": [223, 222, 158, null]}}, "conductivity_over_relaxation_time_1e18_per_ohm_m_s": {"300 K": [0.47, 0.82, 4.2, null], "600 K": [2.4, 2.3, 4.4, null], "900 K": [5.1, 5.0, 5.6, null]}, "conductivity_over_relaxation_time_by_axis_1e18_per_ohm_m_s": {"a": {"300 K": [0.46, 0.91, 5.9, null], "600 K": [2.6, 2.6, 6.2, null], "900 K": [6.1, 6.0, 7.6, null]}, "c": {"300 K": [0.49, 0.63, 0.86, null], "600 K": [1.9, 1.6, 0.86, null], "900 K": [3.0, 2.8, 1.5, null]}}, "undoped_seebeck_coefficient_microvolt_per_K": {"300 K": 118, "600 K": 119, "900 K": 97}, "undoped_seebeck_coefficient_with_scattering_by_density_of_states_microvolt_per_K": {"300 K": -89, "600 K": -52, "900 K": -64}, "undoped_seebeck_coefficient_by_axis_microvolt_per_K": {"a": {"300 K": 73, "600 K": 81, "900 K": 65}, "c": {"300 K": 194, "600 K": 225, "900 K": 223}}, "undoped_conductivity_over_relaxation_time_1e18_per_ohm_m_s": {"300 K": 0.48, "600 K": 2.4, "900 K": 5.1}, "undoped_conductivity_over_relaxation_time_by_axis_1e18_per_ohm_m_s": {"a": {"300 K": 0.45, "600 K": 2.6, "900 K": 6.1}, "c": {"300 K": 0.52, "600 K": 1.9, "900 K": 3.1}}, "undoped_carriers_of_each_sign_per_cm3": {"300 K": 2.5e+18, "600 K": 1.9e+19, "900 K": 5e+19}, "fermi_level_above_the_conduction_band_bottom_eV": {"300 K": [0.01, 0.05, 0.17, null], "600 K": [0.03, 0.04, 0.16, null], "900 K": [0.06, 0.07, 0.15, null]}, "conductivity_mass_in_electron_masses": {"300 K": [0.32, 0.37, 0.66, null], "600 K": [0.54, 0.55, 0.67, null], "900 K": [0.65, 0.65, 0.69, null]}, "seebeck_mass_in_electron_masses": {"300 K": [0.25, 0.29, 0.57, null], "600 K": [0.42, 0.43, 0.49, null], "900 K": [0.47, 0.47, 0.48, null]}, "highest_power_factor_over_relaxation_time_1e10_W_per_m_K2_s": {"300 K": 2.5, "600 K": 12, "900 K": 24}, "doping_at_that_power_factor_per_cm3": {"300 K": 8e+19, "600 K": 6e+20, "900 K": 6e+20}, "seebeck_coefficient_at_that_power_factor_microvolt_per_K": {"300 K": -83, "600 K": -76, "900 K": -101}, "with_a_coefficient_of_at_least_100_microvolt_per_K": {"highest_power_factor_over_relaxation_time_1e10_W_per_m_K2_s": {"300 K": 2.3, "600 K": 4.5}, "doping_at_that_power_factor_per_cm3": {"300 K": 4e+19, "600 K": 1e+20}, "seebeck_coefficient_at_that_power_factor_microvolt_per_K": {"300 K": -100, "600 K": -100}}, "gap_of_these_bands_eV": 0.06}, "structure": {"cell": {"a": 4.19, "c": 60.455}, "sites": [["Bi", "6c", 0, 0, 0.4522], ["Sn", "3a", 0, 0, 0], ["Sn", "6c", 0, 0, 0.2751], ["Se", "6c", 0, 0, 0.0867], ["Se", "6c", 0, 0, 0.1894], ["Se", "6c", 0, 0, 0.3623]], "relaxed_in": "r²SCAN+rVV10", "starting_structure": "a calculated one, made by putting other elements into a structure from the Materials Project or the Crystallography Open Database and relaxing it with the learned potential PET-OMat"}, "ground_state": {"method": "r²SCAN+rVV10", "program": "dft", "energy_above_hull_meV_per_atom": 22, "magnetic_order": "none"}, "notes_on_the_results": {"notes": ["The bands are r²SCAN's, corrected by a fit to HSE06's own levels at 34 k-points. Near the edges the fit misses a point that is left out of it by about 5 meV, on average.", "The bands have a gap of 0.06 eV, against an overlap of 0.03 eV in r²SCAN with spin–orbit coupling. A narrow gap or an overlap can change much with the method, and these results with it. HSE06 was made self-consistent on a thin k-mesh, which can widen a narrow gap by about 0.05 eV.", "The sums count the calculated bands' states within 1.2 eV of the band edges, with BoltzTraP2's limit on the Fermi function's argument (fd._FD_XMAX) set to 60. For the second set, our script finds the mean squared velocity at each energy in bins of 0.005 meV, on up to eight randomly shifted k-meshes.", "BoltzTraP2 interpolated the bands from 1,481 k-points that symmetry leaves distinct, and misses further points near the edges by about 1 meV. The crystal's lattice planes lie up to 20.2 Å apart, so each k-point near a band edge was put on a line of 16 across the zone, at right angles to those planes. As a check, the sums were repeated with lines of half as many, and with a Fourier series that is smoother from one line to the next, and on a coarser mesh of the interpolated bands, each time with other random shifts. That changes the given tables of Seebeck coefficients and conductivities by 1% or less, with a coefficient's size taken as at least 86 μV/K and at most 500.", "The undoped crystal's own electrons and holes change the coefficient by 10 μV/K or more up to 10¹⁹ per cm³ at 300 K, up to 10²⁰ at 600 K and up to 10²⁰ at 900 K, and the second set's often at heavier doping and lower temperature too. Those values, of which some even have their sign reversed, hang on the gap, and on giving electrons and holes the same relaxation time.", "The undoped values hang on the gap, and the coefficient above all on the assumption that electrons and holes have the same relaxation time. At 300, 600 and 900 K the two sets disagree even in its sign, so the bands alone don't settle it.", "A null Seebeck coefficient at one doping is where the Fermi level would lie over 0.5 eV beyond the gap, which wasn't calculated.", "The highest power factor is sought among the dopings of 10¹⁷ to 10²¹ per cm³ that give the coefficient the carriers' own sign, and leave the Fermi level within 0.5 eV of the gap. At 600 and 900 K it is still rising at one of those limits. At 300 and 600 K its coefficient is under 100 μV/K in size, so the carriers' own conduction of heat would leave a poor thermoelectric."]}, "run_times": {"this_property": ["r²SCAN single point, 2 runs (11 atoms): 10 s (49 k-points) and 15 s (169 k-points) on 4 vCPUs (AMD EPYC).", "r²SCAN single point with band energies (11 atoms, 100 k-points, bands at 56 k-points): 9 s on 16 vCPUs (AMD EPYC).", "r²SCAN single point with band energies, 3 runs (11 atoms, 100 k-points): from 19 s to 20 s (both of those: bands at 31 k-points) on 4 vCPUs (AMD EPYC), summing to 59 s.", "r²SCAN+SOC single point with band energies, 9 runs (11 atoms, 100 k-points): from 14 s (bands at 4 k-points) to 38 s (bands at 71 k-points) on 16 vCPUs (AMD EPYC), summing to 3.3 min.", "Gaussian-process model of a hybrid's correction to the bands, 3 runs: 1 s each on 4 vCPUs (AMD EPYC), summing to 3 s.", "HSE06+SOC single point with band energies, 3 runs (11 atoms, 16 k-points, light settings): from 91 s (bands at 9 k-points) to 1.9 min (bands at 12 k-points) on 32 vCPUs (AMD EPYC), summing to 5.0 min.", "r²SCAN+SOC single point with band energies, 15 runs (11 atoms, 100 k-points): from 33 s to 97 s (both of those: bands at 85 k-points) on 16 vCPUs (Intel Xeon), summing to 14 min.", "BoltzTraP2, band interpolation and Boltzmann transport, 4 runs (11 atoms, 7 bands): from 43 s (749 irreducible k-points) to 75 s (1,481 irreducible k-points) on 4 vCPUs, summing to 3.9 min.", "Together these used 7.8 vCPU-hours."]}}